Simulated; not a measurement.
{"subject": "A substitution in water: the P–F bond of O=[PH:1]([O-])[F:2], attacked in water by OH⁻, with 3 further water molecules", "context": "The etchant is met in TMAH, KOH and ammonia baths. Clusters and etchants are crossed systematically, so this needn't be a workable etch, and one step's rate isn't a film's etch rate.", "cluster_smiles": "O=[PH:1]([O-])[F:2]", "etchant_smiles": "[OH-:3]", "numbered_atoms": "1 is the centre, 2 leaves it, and 3 or an atom like it attacks. Protons on N, O, S and halogens are free to move, so the names are of the starting forms.", "total_charge": -2, "method": {"search": "A learned potential (OrbMol-v2), with a correction for the solvent that we fitted to DFT, searched at random for the complexes, intermediates and saddles, with protons passing directly or by way of the other molecules. It kept only paths on which the named etchant breaks the named bond, though a water may bind the centre too, and which leave the cluster's other bonds whole. So an attack by another of the molecules, on another bond or on a capping group may be faster. Most of that search ran on a quicker network that we taught to copy the potential, which then refined the lowest. All structures are closed shells, so no path by way of radicals, or of the solid's own electrons and holes, was searched.", "structures_and_vibrations": "B3LYP-D4 in PySCF, in a C-PCM continuum of water with SMD's radii (but at least 2 Å for metals), then converged the lowest candidates, followed each saddle downhill to both its ends by relaxations in short steps, and gave the vibrations, by differences of its forces. Its basis is def2-SVP on H to F, and def2-TZVP on heavier atoms without the main groups' f functions, with diffuse functions on N, chalcogens and halogens. Every structure, vibration and energy here is from DFT or beyond. ", "energies": "Final energies are single points by PySCF, in the def2-TZVPD basis with density fitting, in SMD's continuum of water at 25 °C, with SMD18's radii for Br and I and at least 2 Å for each metal. Elements past Kr have def2's scalar-relativistic core potentials, and there is no other relativity, no spin–orbit coupling and no counterpoise correction. The second continuum is C-PCM, with 1.2 times the van der Waals radii (1.32 Å for H, and at least 2.4 Å for metals) and no surface tensions. The values in a vacuum are on the same structures. There most ions with two or more negative charges don't bind their last electrons, which only the basis holds in. CCSD(T) is a composite estimate of its basis limit in a vacuum, with ωB97M-V's solvation energy added: Hartree–Fock in quadruple zeta, MP2's correlation extrapolated from triple and quadruple zeta (both by PySCF), and Psi4's DLPNO-CCSD(T) less its local MP2 in triple zeta, with its normal cut-offs, but for a tight one on pairs and looser ones on triples. The bases are jun-cc-pV(n+d)Z for H, B to F and Al to Cl, cc-pwCVnZ for the d block, and aug-cc-pwCVnZ less its highest diffuse shell for the heavier p block, with core potentials from Cu on. The d block's outer cores and the heavier p block's d shells are correlated, and other cores are frozen. On 14 small reactions of ours, the local approximation was 0.014 eV (0.6% of their mean size) from canonical CCSD(T) on average, and at most 0.04 eV (3%), and bound every complex a little too weakly.", "charges_and_bond_orders": "Charges, Wiberg's bond orders (both in intrinsic atomic orbitals) and frontier levels are ωB97M-V's in SMD. Atoms are numbered by their lines in that point's own structure, and angles are in degrees.", "free_energies": "A free energy adds to each method's energy the zero-point and thermal terms of a rigid rotor and harmonic oscillator, with Grimme's free-rotor entropy for soft modes, at 1 mol/L. Each state is the lowest arrangement that was found for it, with no symmetry number or entropy of conformers, so values are for one bond. Changes of conformer and of hydrogen bonds, the moves of protons away from an intermediate's centre or within the reactants' and products' complexes, and a metal's uptake of water are all taken to be fast.", "barriers_and_rates": "The barrier is the largest rise in free energy along the path, from the separate reactants, their complex, or any intermediate that is reached before that rise's top. B3LYP-D4, with estimated thermal terms, judges which minima off the path are so reached. But where such a minimum seemed deep enough to raise the barrier, and its way in lay within about 30 kJ/mol of that top, ωB97M-V at 25 °C settles it for all methods. Every method's barrier is along the path that is lowest by ωB97M-V, which needn't be its own lowest. Rates are Eyring's, with no tunnelling or recrossing. The continuum is that of pure water at 25 °C at every temperature, which is a rough stand-in for a hot or concentrated bath, and its own entropy is counted in the energy. Bringing molecules together costs a gas's entropy here, so a barrier from the separate reactants probably grows too fast with temperature, by roughly 15 kJ/mol in 100 K, and these rates give no reliable activation energy."}, "known_errors": "These calculations missed their check against measurements, in every method. On 31 measured rates of molecules in water, ωB97M-V's barriers are 13 kJ/mol (17%) off on average, which is over a hundredfold in rate. It orders 49 of 53 clearly different pairs of molecules' rates rightly, but its differences are about as far off as the measured ones are large. Against 19 etch rates of Si, Ge and their compounds, each taken as one site's barrier, it's 27 kJ/mol (30%) off, and orders only 16 of 21 clear pairs rightly, so it doesn't predict selectivities. Its 22 activation energies are 30 kJ/mol (51%) too low on average. No molecule tested an oxidation, fluoride's attack on Si, or any bond of Si or Ge but Si–O, and nothing tested HfO₂, ZrO₂, a low-k film or any III–V compound but AlN. Water's own path also runs in such a bath, so a barrier above water's doesn't mean that this etchant slows the step. In our own tests, three new searches in place of the one, with an earlier and less thorough way of following them up, moved 102 barriers by 4 kJ/mol (6%) on average, 13 of them by over 10, and by at most 26. Converging and vibrating the structures again in a triple-zeta basis on every atom moved 21 smaller cases' barriers by 1.2 kJ/mol (1.4%) on average, and by at most 4. The forces leave out the grid's response. Adding it, on a finer grid, moved 34 structures' free energies by 0.3 kJ/mol on average (0.4% of a typical barrier), and by at most 3.", "separate_reactants": {"about": "The zero of every level is the cluster alone at 1 mol/L, and the etchant together with its waters at 1 mol/L, each in the continuum.", "cluster": {"centre": "P2", "centre's_charge": 1.99, "centre's_neighbours": [{"atoms": "P2–F4", "group": "F, which leaves", "length_ang": 1.624, "bond_order": 0.55, "charge": -0.58, "hydrogen_bonds_accepted": 0}, {"atoms": "P2–O1", "group": "O", "length_ang": 1.492, "bond_order": 1.14, "charge": -1.13, "hydrogen_bonds_accepted": 0, "angle_from_the_leaving_atom": 107}, {"atoms": "P2–O3", "group": "O", "length_ang": 1.492, "bond_order": 1.14, "charge": -1.13, "hydrogen_bonds_accepted": 0, "angle_from_the_leaving_atom": 107}, {"atoms": "P2–H5", "group": "H", "length_ang": 1.399, "bond_order": 0.8, "charge": -0.15, "angle_from_the_leaving_atom": 98}], "highest_filled_eV": -10.501, "lowest_empty_eV": 1.275}, "etchant_with_its_waters": {"molecules": "OH⁻ + 3 H₂O", "highest_filled_eV": -9.85}}, "mechanism": "direct: no adduct of the new group was found to lie on the path", "lowest_path_found": [{"point": "the reactants' complex", "molecules": "HPO₂F⁻ + OH⁻ + 3 H₂O", "free_energy_at_25_C_kJ_per_mol": {"ωB97M-V": 28.9, "PBE0-D3(BJ)": 29.9, "r²SCAN-D4": 25.4, "LC-ωPBE-D3(BJ)": 34.7, "CCSD(T)": 29.0, "ωB97M-V in C-PCM": 28.3}, "energy_without_thermal_terms_by_ωB97M-V_kJ_per_mol": -34.1, "centre": "P2", "centre's_charge": 1.99, "centre's_neighbours": [{"atoms": "P2–F4", "group": "F, which leaves", "length_ang": 1.615, "bond_order": 0.56, "charge": -0.57, "hydrogen_bonds_accepted": 0}, {"atoms": "P2–O1", "group": "O", "length_ang": 1.492, "bond_order": 1.13, "charge": -1.08, "hydrogen_bonds_accepted": 1, "angle_from_the_leaving_atom": 107}, {"atoms": "P2–O3", "group": "O", "length_ang": 1.496, "bond_order": 1.1, "charge": -1.06, "hydrogen_bonds_accepted": 2, "angle_from_the_leaving_atom": 106}, {"atoms": "P2–H9", "group": "H", "length_ang": 1.397, "bond_order": 0.81, "charge": -0.13, "angle_from_the_leaving_atom": 99}]}, {"point": "saddle 1", "what": "Between the two ends of its descents, P2–O7 forms and P2–F4 breaks.", "unstable_mode_per_cm": "190i", "that_mode_mostly_changes": ["P2–O7"], "free_energy_at_25_C_kJ_per_mol": {"ωB97M-V": 81.5, "PBE0-D3(BJ)": 85.5, "r²SCAN-D4": 79.4, "LC-ωPBE-D3(BJ)": 87.2, "CCSD(T)": 90.2, "ωB97M-V in C-PCM": 87.4}, "energy_without_thermal_terms_by_ωB97M-V_kJ_per_mol": 20.7, "centre": "P2", "centre's_charge": 1.94, "centre's_neighbours": [{"atoms": "P2–F4", "group": "F, which leaves", "length_ang": 1.765, "bond_order": 0.43, "charge": -0.67, "hydrogen_bonds_accepted": 0}, {"atoms": "P2–O1", "group": "O", "length_ang": 1.507, "bond_order": 1.09, "charge": -1.15, "hydrogen_bonds_accepted": 0, "angle_from_the_leaving_atom": 97}, {"atoms": "P2–O3", "group": "O", "length_ang": 1.513, "bond_order": 1.04, "charge": -1.1, "hydrogen_bonds_accepted": 1, "angle_from_the_leaving_atom": 96}, {"atoms": "P2–O7", "group": "OH", "length_ang": 2.099, "bond_order": 0.29, "charge": -0.9, "hydrogen_bonds_accepted": 2, "angle_from_the_leaving_atom": 165}, {"atoms": "P2–H9", "group": "H", "length_ang": 1.391, "bond_order": 0.8, "charge": -0.15, "angle_from_the_leaving_atom": 86}]}, {"point": "the products' complex", "molecules": "H₂PO₃⁻ + F⁻ + 3 H₂O", "free_energy_at_25_C_kJ_per_mol": {"ωB97M-V": -39.6, "PBE0-D3(BJ)": -40.7, "r²SCAN-D4": -43.1, "LC-ωPBE-D3(BJ)": -39.3, "CCSD(T)": -38.4, "ωB97M-V in C-PCM": -41.5}, "energy_without_thermal_terms_by_ωB97M-V_kJ_per_mol": -108.6, "centre": "P2", "centre's_charge": 1.97, "centre's_neighbours": [{"atoms": "P2–F4", "group": "F, which leaves", "length_ang": 3.522, "bond_order": 0, "charge": -0.7, "hydrogen_bonds_accepted": 3}, {"atoms": "P2–O1", "group": "O", "length_ang": 1.503, "bond_order": 1.09, "charge": -1.15, "hydrogen_bonds_accepted": 0}, {"atoms": "P2–O3", "group": "O", "length_ang": 1.52, "bond_order": 1.0, "charge": -1.07, "hydrogen_bonds_accepted": 2}, {"atoms": "P2–O5", "group": "OH", "length_ang": 1.595, "bond_order": 0.76, "charge": -0.94, "hydrogen_bonds_accepted": 0}, {"atoms": "P2–H9", "group": "H", "length_ang": 1.406, "bond_order": 0.78, "charge": -0.18}]}], "barrier": {"at_25_C_kJ_per_mol": {"ωB97M-V": 81.5, "PBE0-D3(BJ)": 85.5, "r²SCAN-D4": 79.4, "LC-ωPBE-D3(BJ)": 87.2, "CCSD(T)": 90.2, "ωB97M-V in C-PCM": 87.4}, "range_over_the_methods_kJ_per_mol": 10.8, "that_range_as_percent_of_ωB97M-V's_barrier": 13, "by_ωB97M-V_it_runs": "from the separate reactants to saddle 1", "its_parts_by_ωB97M-V_kJ_per_mol": {"energy_in_a_vacuum": 309.2, "the_continuum": -288.5, "zero_point_energy": 10.7, "thermal_enthalpy": -1.1, "minus_T_times_entropy": 51.2}, "the_same_rise_by_the_structures'_B3LYP-D4_kJ_per_mol": 84.0}, "rates": [{"celsius": 25, "barrier_by_ωB97M-V_kJ_per_mol": 81.5, "log10_of_the_rate_per_second_with_1_mol_per_L_of_etchant": {"ωB97M-V": -1.5, "PBE0-D3(BJ)": -2.2, "r²SCAN-D4": -1.1, "LC-ωPBE-D3(BJ)": -2.5, "CCSD(T)": -3.0, "ωB97M-V in C-PCM": -2.5}, "log10_of_the_dilute_rate_constant_from_the_separate_reactants_by_ωB97M-V_L_per_mol_s": -1.5}, {"celsius": 80, "barrier_by_ωB97M-V_kJ_per_mol": 91.0, "log10_of_the_rate_per_second_with_1_mol_per_L_of_etchant": {"ωB97M-V": -0.6, "PBE0-D3(BJ)": -1.2, "r²SCAN-D4": -0.3, "LC-ωPBE-D3(BJ)": -1.4, "CCSD(T)": -1.9, "ωB97M-V in C-PCM": -1.5}}], "net_reaction": {"about": "That bond's reaction with the neutral reagent, between separate molecules in the continuum with no explicit water, each at 1 mol/L but for water, which is pure. Against eight measured equilibria, ωB97M-V's net reactions are 28 kJ/mol (109%) too favourable for the four in which HF replaces a borate's OH, and 6 (47%) off on average for the rest. Against the NBS tables (Wagman et al., J. Phys. Chem. Ref. Data 11, Suppl. 2, 1982), ωB97M-V in SMD hydrates a lone HF 14 kJ/mol (43%) too weakly, and a water 4 kJ/mol (16%) too strongly, which by itself makes the side with HF too high.", "smiles": "O + O=[PH]([O-])F >> F + O=[PH]([O-])O", "free_energy_at_25_C_kJ_per_mol": {"ωB97M-V": 30.7, "PBE0-D3(BJ)": 28.6, "r²SCAN-D4": 32.3, "LC-ωPBE-D3(BJ)": 29.5, "CCSD(T)": 28.1, "ωB97M-V in C-PCM": 29.2}, "energy_without_thermal_terms_by_ωB97M-V_kJ_per_mol": 37.6}, "starts_in_the_search": 9392, "doubts": ["With a charge of -2, the continuum's errors are likely to be much larger than usual."], "series": ["O=[PH:1]([O-])[F:2] with each etchant"], "structures_ang": {"the separate cluster": ["O 1.458 -0.504 0.051", "P 0.041 -0.063 -0.096", "O -0.475 0.450 -1.398", "F -0.190 1.123 0.990", "H -0.835 -1.006 0.453"], "the reactants' complex": ["O -1.502 -1.620 0.738", "P -0.761 -1.050 1.900", "O 0.646 -0.567 1.740", "F -1.618 0.214 2.427", "O 0.864 2.041 0.520", "O -1.823 -0.065 -1.633", "O 1.821 -1.041 -0.836", "O 0.564 1.028 -1.900", "H -0.879 -1.872 3.024", "H 0.771 1.737 -0.437", "H -0.926 0.367 -1.788", "H -1.704 -0.599 -0.821", "H 1.466 -0.962 0.072", "H 0.816 1.204 1.023", "H 0.873 1.451 -2.713", "H 1.392 -0.265 -1.315"], "saddle 1": ["O 0.218 -1.949 2.093", "P 0.348 -1.694 0.613", "O 1.482 -0.900 0.001", "F 0.979 -3.286 0.187", "O 0.998 0.528 -2.268", "O 0.777 2.019 1.626", "O -0.779 0.070 0.770", "O -1.675 1.000 -1.496", "H -0.732 -2.001 -0.208", "H 1.206 0.002 -1.455", "H 1.676 1.689 1.484", "H 0.184 1.263 1.316", "H -1.487 -0.108 1.406", "H -1.377 0.652 -0.588", "H -1.879 1.936 -1.353", "H 0.059 0.778 -2.128"], "the products' complex": ["O -3.353 -0.860 0.371", "P -1.868 -0.633 0.315", "O -1.319 0.089 -0.905", "F 0.889 0.960 1.822", "O -1.435 0.121 1.653", "O 2.194 -0.999 0.598", "O 0.942 -0.963 -1.948", "O 0.322 2.288 -0.423", "H -1.205 -1.870 0.396", "H -0.459 0.457 1.708", "H 1.801 -1.002 -0.301", "H 1.722 -0.268 1.070", "H 0.095 -0.568 -1.610", "H 1.353 -0.259 -2.471", "H -0.318 1.597 -0.707", "H 0.641 1.912 0.432"]}, "run_times": ["search by a learned potential (OrbMol-v2) plus a model of solvation, 2 runs (11 to 16 atoms): 298 to 946 s each on 16 vCPUs (AMD EPYC).", "convergence of saddles, with the descents to their ends, by B3LYP-D4 in C-PCM water, in PySCF (16 atoms): 523 s on 4 vCPUs (Intel Xeon).", "relaxation of the lowest candidates by B3LYP-D4 in C-PCM water, in PySCF, 7 runs (2 to 16 atoms): 12 to 449 s each on 4 vCPUs (AMD EPYC, Intel Xeon).", "vibrations by B3LYP-D4 in C-PCM water, in PySCF, 3 runs (16 atoms): 135 to 159 s each on 16 vCPUs (AMD EPYC, Intel Xeon).", "search by a learned potential (OrbMol-v2) plus a model of solvation, 4 runs (2 to 6 atoms): 10 to 21 s each on 4 vCPUs (AMD EPYC).", "vibrations by B3LYP-D4 in C-PCM water, in PySCF, 5 runs (2 to 11 atoms): 7 to 101 s each on 4 vCPUs (AMD EPYC).", "def2-TZVPD single points in PySCF, in four functionals in SMD water, and in ωB97M-V also in C-PCM and a vacuum, 8 runs (2 to 16 atoms): 11 to 280 s each on 4 vCPUs (AMD EPYC, Intel Xeon)."]}